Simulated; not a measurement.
{"material": "amorphous P₁O₂.₁₄N₀.₂₄ on 4H-SiC", "family": "amorphous insulators on GaN and silicon carbide", "design": {"channel": "4H-SiC", "host": "P", "guest": null, "share": 0.4, "nitrogen": 0.1}, "what": "one cell of amorphous P₁O₂.₁₄N₀.₂₄", "formula": "N8O73P34", "method": "Quenched from the melt with the learned potential PET-MAD, which also gave the vibrations, and relaxed with its cell in r²SCAN (our DFT code). The gap with vibrations is from one snapshot, so its difference from the gap at rest is noisy. A gap is at Γ. It passes over one filled level for every 20 anions, and up to as many empty ones that are spread over fewer than ten atoms. The optical permittivity is from r²SCAN in VASP.", "check_against_measurements": {"summary": "Barriers for holes were compared with 18 photoemission values from three groups, mostly of simple oxides on GaN. A change of insulator within one group's values was 0.63 eV off, against 1.03 eV for predicting no change, but among the metal oxides alone it was hardly better than predicting no change. Barriers for electrons failed the same check (1.6 eV off, no better than no change), and oxynitrides, the interface's own dipole and the other properties are unchecked.", "properties": {"barrier for holes": {"bar": "missed, with an error in a change of 0.63 eV, where 0.5 was allowed and predicting no change gives 1.03", "least_change_taken_as_resolved": "0.65 eV"}}, "failed": {"barrier for electrons": "an error in a change of 1.63 eV, against a bar of 0.50 and 1.60 for predicting no change"}}, "known_limit": "Against 12 measured cases on GaN and SiC, ten of this method's conduction edges were within about 0.8 eV, as often high as low. MgO's was about 3 eV too low, and that of an oxide of Al and Ti 1.5 eV too high. So a change in the barrier for electrons between insulators was no better than predicting none.", "caveats": ["By our own rule, a cell is partly crystallised if its cations' strongest Bragg peak is over half a perfect crystal's. Glassy ones have 0.15 to 0.4 of it, and some lie between.", "The hybrid's gaps of these glasses can miss those of real films by about 2 eV either way. Silica's is 9.9 eV against a measured 8.9 (Afanas'ev and Stesmans, 2000), and MgO's barriers on GaN are 2.3 eV for holes and 0.1 for electrons, against a measured 1.2 and 2.8 (Supardan and colleagues, 2019)."], "quench_ps": 14.4, "partly_crystallised": false, "density_g_cm3": 1.759, "optical_permittivity_zz": 1.931, "gap_ev": {"r2scan": 4.833, "hse06": 5.875, "dielectric_dependent_pbe0": 9.381, "dielectric_dependent_pbe0_with_vibrations": 9.188}, "cations": {"P": {"anions_around": 4.029, "median_bond_angstrom": 1.575}}, "largest_force_left_ev_angstrom": 0.033, "structure_from_learned_potential": {"lattice_angstrom": [[13.228, 0.0, 0.0], [0.0, 13.228, 0.0], [0.0, 0.0, 13.228]], "sites_fractional": [["N", 0.0738, 0.1505, 0.5267], ["O", 0.9855, 0.588, 0.3275], ["O", 0.9202, 0.6414, 0.6583], ["O", 0.5009, 0.2131, 0.627], ["P", 0.0505, 0.0931, 0.2629], ["P", 0.3917, 0.8677, 0.6919], ["P", 0.873, 0.5593, 0.6045], ["P", 0.5701, 0.1329, 0.574], ["O", 0.7036, 0.933, 0.2265], ["O", 0.3907, 0.1739, 0.1367], ["O", 0.312, 0.1645, 0.7879], ["P", 0.4676, 0.1035, 0.1816], ["O", 0.4153, 0.6259, 0.614], ["O", 0.9994, 0.9205, 0.0371], ["P", 0.9156, 0.342, 0.676], ["O", 0.7822, 0.6827, 0.3153], ["P", 0.6511, 0.5664, 0.6068], ["O", 0.3023, 0.0806, 0.9623], ["O", 0.4558, 0.6971, 0.4636], ["P", 0.4973, 0.0358, 0.3976], ["O", 0.3794, 0.3695, 0.129], ["P", 0.832, 0.7189, 0.225], ["O", 0.0278, 0.9854, 0.2043], ["P", 0.6202, 0.214, 0.0731], ["O", 0.4428, 0.8096, 0.1205], ["O", 0.5266, 0.2779, 0.0428], ["P", 0.6976, 0.9943, 0.3392], ["O", 0.5702, 0.0304, 0.6126], ["O", 0.9166, 0.8299, 0.4837], ["O", 0.4675, 0.1192, 0.896], ["O", 0.8128, 0.2712, 0.6625], ["O", 0.8749, 0.8397, 0.2339], ["O", 0.634, 0.1578, 0.7979], ["P", 0.7854, 0.8781, 0.1669], ["O", 0.7791, 0.928, 0.3972], ["O", 0.1465, 0.0312, 0.0404], ["N", 0.135, 0.0919, 0.341], ["O", 0.5668, 0.7955, 0.8739], ["O", 0.5223, 0.1335, 0.4598], ["P", 0.1263, 0.0666, 0.4609], ["P", 0.9021, 0.973, 0.994], ["P", 0.5228, 0.3191, 0.6843], ["O", 0.2124, 0.9185, 0.8944], ["O", 0.8321, 0.2877, 0.2919], ["N", 0.4157, 0.497, 0.4565], ["O", 0.7605, 0.5838, 0.5647], ["O", 0.4079, 0.9802, 0.4424], ["N", 0.9838, 0.3223, 0.5807], ["P", 0.1697, 0.5912, 0.5276], ["O", 0.3212, 0.7941, 0.7299], ["P", 0.9848, 0.9148, 0.5445], ["P", 0.0342, 0.6362, 0.2144], ["O", 0.9415, 0.1272, 0.2945], ["O", 0.6291, 0.1272, 0.99], ["O", 0.4676, 0.9988, 0.1283], ["O", 0.9517, 0.3343, 0.7788], ["O", 0.2982, 0.9319, 0.0712], ["O", 0.0707, 0.1408, 0.1553], ["P", 0.353, 0.1687, 0.889], ["P", 0.9029, 0.2308, 0.3513], ["O", 0.8636, 0.4543, 0.6548], ["O", 0.7527, 0.7676, 0.1373], ["O", 0.4422, 0.9203, 0.9583], ["P", 0.0181, 0.5744, 0.4359], ["O", 0.8774, 0.9779, 0.5575], ["O", 0.4587, 0.9263, 0.7732], ["O", 0.8624, 0.9654, 0.8933], ["O", 0.0451, 0.9693, 0.4578], ["P", 0.4911, 0.7082, 0.5765], ["O", 0.4485, 0.0877, 0.2957], ["N", 0.266, 0.629, 0.4692], ["O", 0.8116, 0.9457, 0.0766], ["P", 0.3762, 0.6003, 0.4922], ["P", 0.4136, 0.9027, 0.0724], ["O", 0.4814, 0.8145, 0.6217], ["O", 0.9441, 0.0802, 0.0378], ["P", 0.5045, 0.4295, 0.4977], ["O", 0.5984, 0.508, 0.5189], ["N", 0.231, 0.0362, 0.505], ["O", 0.5374, 0.3411, 0.4415], ["O", 0.9117, 0.6584, 0.1689], ["P", 0.4034, 0.2878, 0.0613], ["P", 0.5222, 0.8947, 0.8699], ["O", 0.0726, 0.5514, 0.1572], ["P", 0.723, 0.2921, 0.589], ["P", 0.9973, 0.2363, 0.5041], ["P", 0.5827, 0.1071, 0.8798], ["O", 0.4879, 0.3227, 0.7875], ["O", 0.7307, 0.8408, 0.5616], ["O", 0.36, 0.9589, 0.6242], ["O", 0.4725, 0.4003, 0.6131], ["P", 0.8117, 0.8886, 0.5065], ["O", 0.7298, 0.0983, 0.3251], ["N", 0.35, 0.2629, 0.9606], ["P", 0.2379, 0.9849, 0.9769], ["O", 0.0729, 0.6657, 0.489], ["N", 0.587, 0.9654, 0.3733], ["O", 0.0083, 0.2815, 0.3876], ["O", 0.8858, 0.1901, 0.4639], ["O", 0.5977, 0.9865, 0.8789], ["P", 0.0419, 0.032, 0.0932], ["O", 0.7139, 0.2628, 0.0978], ["O", 0.1699, 0.5638, 0.6335], ["O", 0.1098, 0.5022, 0.4538], ["O", 0.7462, 0.3567, 0.5039], ["O", 0.5759, 0.1457, 0.1684], ["O", 0.2872, 0.8415, 0.4907], ["O", 0.6779, 0.1822, 0.5616], ["P", 0.3058, 0.9476, 0.5128], ["O", 0.0738, 0.7363, 0.2382], ["O", 0.6031, 0.6806, 0.5908], ["O", 0.639, 0.5331, 0.71], ["O", 0.9224, 0.5381, 0.4929], ["O", 0.0403, 0.8872, 0.6341], ["O", 0.64, 0.3323, 0.6661]]}, "structure_after_r2scan": {"lattice_angstrom": [[12.794, 0.263, -0.779], [0.263, 13.592, 0.468], [-0.779, 0.468, 12.735]], "sites_fractional": [["N", 0.1205, 0.1759, 0.5145], ["O", 0.9569, 0.5494, 0.3444], ["O", 0.9369, 0.5911, 0.6956], ["O", 0.5076, 0.1963, 0.6126], ["P", 0.0367, 0.1506, 0.2312], ["P", 0.4027, 0.8627, 0.6933], ["P", 0.8808, 0.519, 0.6369], ["P", 0.579, 0.1189, 0.5649], ["O", 0.7418, 0.9874, 0.2162], ["O", 0.3643, 0.1743, 0.1107], ["O", 0.3112, 0.1514, 0.7394], ["P", 0.4447, 0.0963, 0.1603], ["O", 0.4188, 0.6169, 0.6402], ["O", 0.0005, 0.9466, 0.0408], ["P", 0.9394, 0.3032, 0.6985], ["O", 0.8231, 0.7288, 0.3622], ["P", 0.6493, 0.5408, 0.6296], ["O", 0.2785, 0.0711, 0.9202], ["O", 0.4392, 0.6911, 0.4793], ["P", 0.5087, 0.0295, 0.3827], ["O", 0.3438, 0.3646, 0.0752], ["P", 0.8411, 0.7483, 0.2533], ["O", 0.007, 0.0402, 0.1926], ["P", 0.6043, 0.2087, 0.0698], ["O", 0.41, 0.8176, 0.1472], ["O", 0.503, 0.2695, 0.0227], ["P", 0.7206, 0.0186, 0.3385], ["O", 0.5877, 0.0158, 0.6027], ["O", 0.9778, 0.8603, 0.4853], ["O", 0.4542, 0.1042, 0.8976], ["O", 0.8355, 0.2364, 0.6705], ["O", 0.9004, 0.8564, 0.2303], ["O", 0.6204, 0.0999, 0.7916], ["P", 0.7971, 0.9047, 0.1664], ["O", 0.81, 0.9455, 0.3997], ["O", 0.133, 0.0674, 0.0263], ["N", 0.1358, 0.148, 0.3102], ["O", 0.5769, 0.784, 0.923], ["O", 0.5233, 0.1265, 0.4426], ["P", 0.1551, 0.1037, 0.4322], ["P", 0.8934, 0.9771, 0.9718], ["P", 0.5329, 0.2871, 0.6854], ["O", 0.1281, 0.9536, 0.8709], ["O", 0.8123, 0.338, 0.3066], ["N", 0.3871, 0.5014, 0.4744], ["O", 0.7608, 0.5517, 0.595], ["O", 0.4383, 0.9581, 0.4352], ["N", 0.0053, 0.3048, 0.6027], ["P", 0.1571, 0.5925, 0.5583], ["O", 0.3249, 0.8016, 0.7333], ["P", 0.0434, 0.9508, 0.5336], ["P", 0.0033, 0.6031, 0.232], ["O", 0.9335, 0.2016, 0.2582], ["O", 0.6319, 0.1354, 0.9843], ["O", 0.4362, 0.9995, 0.1046], ["O", 0.9847, 0.2751, 0.8063], ["O", 0.2614, 0.9284, 0.0423], ["O", 0.0427, 0.1821, 0.1106], ["P", 0.3365, 0.1566, 0.8522], ["P", 0.9015, 0.274, 0.3477], ["O", 0.8769, 0.4126, 0.6887], ["O", 0.7392, 0.8049, 0.1721], ["O", 0.4161, 0.894, 0.9547], ["P", 0.0017, 0.5487, 0.4592], ["O", 0.9297, 0.9967, 0.5604], ["O", 0.4791, 0.9128, 0.7804], ["O", 0.8554, 0.9507, 0.8677], ["O", 0.0701, 0.0133, 0.4319], ["P", 0.4916, 0.6943, 0.5967], ["O", 0.4311, 0.0752, 0.2784], ["N", 0.2427, 0.6425, 0.4959], ["O", 0.8064, 0.946, 0.0536], ["P", 0.3574, 0.6022, 0.5124], ["P", 0.3813, 0.8979, 0.0686], ["O", 0.4909, 0.7972, 0.6384], ["O", 0.9149, 0.0926, 0.9934], ["P", 0.4871, 0.4284, 0.502], ["O", 0.5858, 0.4998, 0.5313], ["N", 0.271, 0.0599, 0.4594], ["O", 0.5125, 0.3551, 0.4308], ["O", 0.8851, 0.6701, 0.1891], ["P", 0.3743, 0.2807, 0.0212], ["P", 0.5218, 0.8786, 0.9001], ["O", 0.0093, 0.5256, 0.1608], ["P", 0.7329, 0.2704, 0.5965], ["P", 0.0224, 0.248, 0.506], ["P", 0.5722, 0.0844, 0.8875], ["O", 0.5044, 0.2768, 0.7916], ["O", 0.8003, 0.8492, 0.577], ["O", 0.3766, 0.9525, 0.6117], ["O", 0.4742, 0.3782, 0.619], ["P", 0.8666, 0.9049, 0.5141], ["O", 0.7399, 0.1225, 0.3435], ["N", 0.322, 0.251, 0.9132], ["P", 0.1939, 0.0011, 0.9496], ["O", 0.0406, 0.6468, 0.5056], ["N", 0.6084, 0.9771, 0.3519], ["O", 0.0097, 0.3214, 0.3951], ["O", 0.9112, 0.2005, 0.4532], ["O", 0.5868, 0.9701, 0.9351], ["P", 0.0235, 0.068, 0.0704], ["O", 0.6949, 0.256, 0.1161], ["O", 0.1726, 0.5705, 0.6716], ["O", 0.111, 0.4936, 0.4919], ["O", 0.7423, 0.3472, 0.5145], ["O", 0.5582, 0.129, 0.1553], ["O", 0.28, 0.8612, 0.464], ["O", 0.6876, 0.1686, 0.5593], ["P", 0.3236, 0.9554, 0.4873], ["O", 0.0749, 0.677, 0.2712], ["O", 0.6085, 0.6591, 0.6132], ["O", 0.6396, 0.4981, 0.7344], ["O", 0.9151, 0.5038, 0.5203], ["O", 0.1281, 0.9331, 0.6188], ["O", 0.6544, 0.2981, 0.6794]]}, "run_times": ["r²SCAN and HSE06 on the channel's crystal in our DFT code (8 atoms): 8 s on 16 vCPUs (Intel Xeon).", "melt, quench and vibrations of the glass with PET-MAD, 6 runs (115 atoms): 1,892 to 2,780 s each on 4 vCPUs (AMD EPYC).", "r²SCAN relaxation of the glass in our DFT code, 4 runs (115 atoms): 360 to 850 s each on 16 vCPUs (AMD EPYC, Intel Xeon).", "levels of the glass in our DFT code, once with HSE06 and twice with dielectric-dependent PBE0, 4 runs (115 atoms): 270 to 405 s each on 16 vCPUs (AMD EPYC).", "r²SCAN relaxation of the glass in our DFT code, with no result, 2 runs: 661 to 1,967 s each on 16 vCPUs (AMD EPYC).", "melt and quench of the insulator on the channel with PET-MAD, 10 runs (284 atoms): 868 to 2,137 s each on 16 vCPUs (AMD EPYC, Intel Xeon).", "r²SCAN relaxation of the stack in our DFT code, 10 runs (380 atoms): 439 to 1,037 s each on 16 vCPUs (Intel Xeon)."]}